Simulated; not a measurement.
{"material": "amorphous SiO₂/largely crystalline HfO₂ with an oxide layer of 75% Pb and 25% Sm", "family": "dipole layers between amorphous silica and largely crystalline hafnia", "design": {"dopant": "Pb", "codopant": "Sm", "share": 25}, "added_cations_1e14_per_cm2": {"Pb": 5.44, "Sm": 1.81}, "method": "Learned potentials made this structure. NEP89 quenched the two films, and PET-MAD relaxed them, and then, with every mass set to 25 u, melted the middle of the stack at 5000 K, held it at 3200 K for 4.5 ps, cooled it to 1400 K in 9 ps and then to 100 K, and relaxed it. r²SCAN in our DFT code at 500 eV (PAW, Γ point, dipole correction) then relaxed it for up to 12 steps, towards 0.12 eV/Å. Atoms tagged 0 stayed where the potentials put them, and those tagged 2 moved as one body. The undoped stacks' and crystalline oxides' values were calculated beforehand in our DFT code, with the same PAW files. A threshold shift is the vacuum step of a blank, which is the same stack with a layer of HfO₂, less this stack's. The learned potential is poor for open 4f shells, so it melted Y in place of Sm, and only the DFT relaxation tells the two apart. There Sm is trivalent, with its 4f electrons held in the core, so their levels are left out of the gap.", "check_against_measurements": "This method missed its check: for six elements, differences between mean shifts were 0.32 V off, where 0.25 was allowed and predicting no change gives 0.44. That supports a large change's direction, and not its size. The other quantities are unchecked. No measured shift was compared for Pb. No measured shift was compared for Sm.", "limits": "There is no silicon channel, gate metal or fixed charge, and the layer was put at the interface by hand. The potentials have no explicit long-range electrostatics. PET-MAD's energies favour large dipoles more than r²SCAN's do, so it probably exaggerates differences between layers. The slab's free faces can set its gap. The melt's height is fixed by an assumed volume for each oxide, which the added thickness mostly repeats.", "note": "This is one small glass. Its step scatters from glass to glass by 0.6 to 1.2 V, depending on the layer, so only the mean of many is a prediction. A state's shares are as our DFT code divides it among the atoms, and another division would give other shares.", "caution": "Some of these results are doubtful; see the notes after them.", "zero_of_the_shifts": "The blank only adds HfO₂ to HfO₂, which should shift nothing, yet its vacuum step lies 0.26 ± 0.05 V from that of the stack with no layer, for an unknown cause. So the zero of these shifts is unsure by about that much, and those from the blank were mostly more negative than the measured ones.", "threshold_shift_of_all_cells_V": {"mean": -0.701, "standard_error": 0.072, "cells": 126, "mean_from_the_stack_with_no_layer": -0.436}, "r2SCAN": {"vacuum_step_hafnia_less_silica_eV": -1.183, "slab_gap_eV": 3.715, "highest_filled_state_shares": {"Si": 0.03, "O": 0.71, "Hf": 0.02, "Pb": 0.24, "Sm": 0.01}, "lowest_empty_state_shares": {"Si": 0.02, "O": 0.42, "Hf": 0.01, "Pb": 0.54, "Sm": 0.01}, "threshold_shift_V": -0.649, "largest_force_left_eV_per_angstrom": 0.442, "dopants": {"Pb": {"effective_coordination_number": 3.62, "oxygen_bond_angstrom": 2.383, "share_of_its_oxygens_on_Si": 0.67, "share_of_its_oxygens_on_Hf": 0.39}, "Sm": {"effective_coordination_number": 6.3, "oxygen_bond_angstrom": 2.356, "share_of_its_oxygens_on_Si": 0.33, "share_of_its_oxygens_on_Hf": 0.75}}, "Si_O_Si_bridges": 42, "oxygens_on_one_Si": 12, "O_O_bonds": 0}, "structure_from_the_learned_potentials": {"cell_angstrom": [10.5, 10.5, 30.0], "elements": "Si O O O O Si O Si O O O O O O O O Si O O O O Si Si O Si Si Si Si O O O O O O O O O Si O O O Si Si O O O Si O Si Si Si Si O O Si O O O O O O O Si Si O O Si Si O Si O O Hf O O O Hf O O Hf O Hf Hf Hf O O O Hf Hf Hf O O O O O O O O O O O Hf O Hf Hf O O O Hf Hf O Hf O Hf O O O O O Hf Hf O O O O O Hf O O O O Hf Hf O Hf O O O O O O O Hf Hf O O O O Pb O Sm Sm Pb O Pb Pb O O Pb O Pb", "tags": "11111001100110100000000001110111011111111100100110011011011010110000000121211111112121121212121212212222112111111121222221222111221221112222122211111111111111111", "positions_angstrom": [[0.074, 9.317, 10.99], [6.228, 4.178, 11.704], [1.992, 8.69, 13.857], [0.827, 7.915, 10.946], [4.096, 0.05, 10.628], [8.188, 0.898, 7.017], [1.486, 5.811, 5.368], [4.378, 0.515, 12.193], [4.128, 3.964, 13.177], [5.612, 6.841, 7.364], [10.018, 4.666, 8.627], [8.044, 3.23, 9.948], [9.11, 4.563, 13.768], [2.063, 1.444, 7.988], [9.107, 9.118, 10.299], [3.98, 1.221, 6.039], [5.26, 0.381, 6.61], [0.76, 6.857, 7.683], [5.217, 0.581, 8.21], [10.128, 4.132, 6.121], [8.543, 2.496, 7.343], [6.962, 6.324, 8.163], [1.515, 7.2, 6.277], [6.756, 0.891, 6.205], [4.861, 9.972, 9.318], [1.42, 6.497, 11.34], [9.342, 2.381, 10.522], [9.068, 0.398, 12.84], [9.312, 0.175, 6.042], [3.091, 0.921, 13.07], [10.137, 3.409, 11.496], [2.711, 6.658, 12.346], [3.102, 7.544, 6.491], [8.469, 5.444, 11.319], [5.421, 1.761, 12.204], [5.164, 9.71, 12.901], [6.313, 9.4, 9.927], [2.022, 5.41, 16.208], [1.165, 10.327, 10.279], [10.335, 1.783, 9.364], [6.561, 5.49, 9.5], [6.404, 9.855, 14.015], [1.259, 4.335, 6.081], [4.125, 8.691, 8.625], [1.656, 5.691, 9.947], [7.865, 5.227, 7.297], [2.407, 1.551, 6.357], [0.41, 5.706, 12.29], [9.604, 4.758, 12.294], [0.943, 5.465, 8.504], [9.067, 4.085, 7.376], [7.818, 9.159, 9.326], [7.773, 9.96, 13.157], [0.387, 9.993, 7.907], [2.521, 7.212, 13.939], [8.744, 4.411, 18.921], [1.448, 0.438, 5.662], [8.744, 1.204, 11.447], [9.5, 1.308, 14.059], [7.754, 7.709, 8.596], [10.286, 9.865, 12.475], [8.077, 10.421, 8.362], [7.319, 4.552, 10.594], [5.545, 3.255, 12.885], [0.643, 8.482, 5.724], [5.111, 9.277, 6.285], [0.287, 9.986, 6.284], [4.492, 8.036, 7.169], [2.027, 2.975, 5.624], [0.948, 0.635, 8.908], [1.867, 4.512, 7.584], [6.395, 3.289, 14.256], [8.493, 9.678, 23.094], [3.852, 2.45, 17.346], [4.612, 9.671, 24.58], [0.775, 9.725, 20.73], [10.249, 1.057, 20.38], [6.845, 6.59, 17.231], [1.044, 5.417, 17.517], [2.276, 6.297, 18.907], [6.359, 0.914, 19.07], [4.778, 7.911, 20.593], [0.658, 0.917, 24.191], [2.255, 9.655, 19.35], [7.378, 0.929, 22.811], [0.75, 6.037, 20.328], [4.065, 7.083, 14.482], [5.91, 0.924, 24.204], [7.513, 6.046, 19.051], [3.25, 6.162, 23.1], [3.486, 9.619, 21.023], [1.804, 9.664, 24.618], [6.144, 4.457, 18.908], [4.613, 6.166, 24.582], [3.503, 6.232, 20.944], [1.805, 6.162, 24.618], [6.042, 6.383, 20.401], [7.058, 6.178, 24.632], [1.808, 2.663, 24.618], [3.243, 4.44, 19.145], [4.663, 4.422, 22.616], [0.661, 7.915, 24.195], [4.659, 0.919, 22.619], [0.66, 4.414, 24.194], [2.647, 2.422, 18.936], [8.869, 0.933, 18.94], [4.616, 2.674, 24.573], [3.767, 9.703, 16.381], [7.369, 2.738, 19.064], [10.129, 7.912, 20.431], [8.828, 2.66, 20.948], [5.013, 0.904, 20.59], [3.534, 2.532, 20.842], [10.028, 4.42, 20.509], [9.906, 0.929, 22.607], [6.02, 2.738, 20.687], [9.91, 7.923, 22.611], [4.663, 7.914, 22.622], [9.863, 9.678, 24.565], [5.909, 4.424, 24.206], [8.496, 6.178, 23.1], [1.087, 8.057, 18.872], [7.381, 7.926, 22.814], [7.058, 2.675, 24.626], [7.055, 9.675, 24.623], [6.068, 9.482, 20.552], [4.797, 4.46, 20.451], [8.759, 6.194, 20.926], [2.132, 0.914, 22.803], [9.864, 6.172, 24.573], [0.802, 2.913, 20.087], [8.494, 2.678, 23.095], [3.249, 9.665, 23.101], [8.799, 9.639, 20.946], [7.621, 9.802, 19.244], [2.418, 3.965, 15.651], [9.907, 4.426, 22.61], [2.136, 7.913, 22.81], [7.38, 4.431, 22.816], [2.132, 4.414, 22.805], [6.752, 2.569, 17.193], [9.866, 2.674, 24.567], [5.911, 7.922, 24.209], [3.248, 2.666, 23.096], [3.716, 7.998, 18.875], [1.569, 6.313, 14.911], [6.423, 8.324, 14.695], [1.256, 0.84, 18.805], [5.123, 4.075, 16.311], [6.652, 9.284, 17.498], [4.798, 7.852, 16.542], [5.299, 0.744, 17.029], [2.076, 10.493, 14.97], [3.772, 0.621, 19.04], [2.116, 3.255, 13.508], [8.509, 2.968, 15.195], [6.201, 0.49, 15.081], [8.643, 7.925, 18.964], [5.459, 7.095, 12.794], [3.272, 6.242, 16.97], [8.196, 8.072, 16.257]]}, "structure_after_r2SCAN": {"cell_angstrom": [10.5, 10.5, 30.0], "elements": "Si O O O O Si O Si O O O O O O O O Si O O O O Si Si O Si Si Si Si O O O O O O O O O Si O O O Si Si O O O Si O Si Si Si Si O O Si O O O O O O O Si Si O O Si Si O Si O O Hf O O O Hf O O Hf O Hf Hf Hf O O O Hf Hf Hf O O O O O O O O O O O Hf O Hf Hf O O O Hf Hf O Hf O Hf O O O O O Hf Hf O O O O O Hf O O O O Hf Hf O Hf O O O O O O O Hf Hf O O O O Pb O Sm Sm Pb O Pb Pb O O Pb O Pb", "tags": "11111001100110100000000001110111011111111100100110011011011010110000000121211111112121121212121212212222112111111121222221222111221221112222122211111111111111111", "positions_angstrom": [[0.152, 9.265, 10.92], [5.983, 3.798, 11.486], [1.67, 8.097, 14.217], [1.025, 7.935, 10.781], [4.011, -0.033, 10.582], [8.188, 0.898, 7.017], [1.486, 5.811, 5.368], [4.449, 0.106, 12.164], [4.45, 3.434, 13.564], [5.612, 6.841, 7.364], [10.018, 4.666, 8.627], [8.06, 3.152, 9.949], [9.089, 4.815, 13.955], [2.063, 1.444, 7.988], [9.168, 9.078, 10.251], [3.98, 1.221, 6.039], [5.26, 0.381, 6.61], [0.76, 6.857, 7.683], [5.217, 0.581, 8.21], [10.128, 4.132, 6.121], [8.543, 2.496, 7.343], [6.962, 6.324, 8.163], [1.515, 7.2, 6.277], [6.756, 0.891, 6.205], [4.861, 9.972, 9.318], [1.288, 6.451, 11.289], [9.352, 2.362, 10.613], [9.124, 0.198, 12.817], [9.312, 0.175, 6.042], [3.215, 0.395, 13.155], [9.968, 3.445, 11.685], [2.539, 6.355, 12.324], [3.102, 7.544, 6.491], [8.102, 5.302, 11.513], [5.509, 1.33, 12.19], [5.256, 9.163, 12.483], [6.328, 9.414, 9.907], [2.13, 4.47, 15.951], [1.203, 10.344, 10.267], [10.378, 1.815, 9.446], [6.534, 5.416, 9.465], [6.474, 9.21, 13.636], [1.259, 4.335, 6.081], [4.125, 8.691, 8.625], [1.616, 5.589, 9.959], [7.865, 5.227, 7.297], [2.407, 1.551, 6.357], [0.018, 5.963, 12.106], [9.403, 4.837, 12.406], [0.943, 5.465, 8.504], [9.067, 4.085, 7.376], [7.835, 9.16, 9.324], [7.882, 9.652, 12.987], [0.387, 9.993, 7.907], [2.404, 6.718, 13.97], [9.166, 3.557, 18.496], [1.448, 0.438, 5.662], [8.805, 1.114, 11.485], [9.554, 1.031, 14.086], [7.754, 7.709, 8.596], [10.396, 9.735, 12.431], [8.077, 10.421, 8.362], [7.172, 4.38, 10.559], [5.773, 2.812, 12.828], [0.643, 8.482, 5.724], [5.111, 9.277, 6.285], [0.287, 9.986, 6.284], [4.492, 8.036, 7.169], [2.027, 2.975, 5.624], [0.948, 0.635, 8.908], [1.867, 4.512, 7.584], [6.958, 2.82, 13.913], [8.922, 8.794, 22.681], [4.051, 1.669, 16.881], [5.041, 8.787, 24.167], [1.191, 8.855, 20.191], [10.678, 0.135, 19.922], [7.138, 5.693, 16.836], [1.317, 4.46, 17.367], [2.681, 5.385, 18.613], [6.845, 0.069, 18.729], [5.209, 7.044, 20.207], [1.087, 0.033, 23.778], [2.764, 8.788, 18.717], [7.807, 0.045, 22.398], [1.176, 5.189, 20.033], [4.009, 6.75, 14.291], [6.338, 0.04, 23.791], [7.926, 5.192, 18.652], [3.679, 5.278, 22.687], [3.902, 8.712, 20.553], [2.232, 8.78, 24.205], [6.58, 3.572, 18.538], [5.041, 5.282, 24.169], [3.928, 5.345, 20.565], [2.234, 5.278, 24.206], [6.473, 5.511, 20.012], [7.486, 5.294, 24.219], [2.236, 1.779, 24.205], [3.71, 3.569, 18.775], [5.091, 3.538, 22.204], [1.089, 7.031, 23.782], [5.087, 0.035, 22.206], [1.088, 3.531, 23.781], [3.011, 1.602, 18.601], [9.324, 0.019, 18.47], [5.044, 1.79, 24.16], [3.645, 8.864, 16.681], [7.821, 1.885, 18.715], [10.577, 7.076, 19.993], [9.238, 1.787, 20.509], [5.484, 0.046, 20.232], [3.974, 1.718, 20.506], [10.446, 3.566, 20.092], [10.334, 0.045, 22.194], [6.466, 1.876, 20.327], [10.338, 7.039, 22.198], [5.091, 7.03, 22.209], [10.291, 8.794, 24.152], [6.338, 3.54, 23.793], [8.924, 5.294, 22.687], [1.551, 7.144, 18.46], [7.809, 7.042, 22.401], [7.487, 1.792, 24.213], [7.484, 8.792, 24.21], [6.504, 8.585, 20.085], [5.237, 3.591, 20.083], [9.163, 5.299, 20.507], [2.56, 0.03, 22.39], [10.293, 5.288, 24.16], [1.215, 2.039, 19.709], [8.922, 1.795, 22.682], [3.677, 8.781, 22.688], [9.21, 8.775, 20.511], [8.054, 8.899, 18.756], [2.124, 3.003, 15.299], [10.336, 3.542, 22.198], [2.565, 7.029, 22.397], [7.809, 3.547, 22.403], [2.561, 3.53, 22.392], [7.183, 1.74, 16.805], [10.295, 1.79, 24.154], [6.34, 7.038, 23.796], [3.677, 1.782, 22.683], [4.171, 6.973, 18.486], [1.666, 5.492, 14.739], [6.58, 7.64, 14.167], [1.684, -0.004, 18.346], [5.477, 3.327, 16.022], [6.976, 8.424, 17.065], [5.036, 7.049, 16.309], [5.585, -0.007, 16.786], [2.119, 10.015, 15.122], [4.207, -0.09, 18.743], [2.374, 2.7, 13.129], [8.907, 2.811, 15.206], [5.924, -0.271, 14.692], [9.073, 7.034, 18.52], [5.213, 6.577, 12.429], [3.515, 5.211, 16.568], [8.461, 7.013, 15.575]]}, "notes_on_the_results": {"known_limit": "Where our DFT code holds a lanthanide's 4f shell in the core, it uses pslibrary's PAW files with an added f projector. That projector was set by agreement with VASP, so a repeat in VASP isn't wholly independent. "}, "run_times": ["melt and quench of 2 cells with the learned potential PET-MAD, 64 runs (161 atoms): 2,015 to 6,331 s each on 4 vCPUs (AMD EPYC, Intel Xeon).", "r²SCAN relaxation in our DFT code, 127 runs (161 atoms): 126 to 974 s each on 16 vCPUs (AMD EPYC, Intel Xeon).", "HSE06 single point in our DFT code, 4 runs (161 atoms): 677 to 1,255 s each on 16 vCPUs (AMD EPYC, Intel Xeon)."]}